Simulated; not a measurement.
{"formula": "YP3O9", "space_group": "Cc", "property": "Pockels effect", "method": {"name": "r²SCAN perturbation theory for χ⁽²⁾, the Raman tensors, the Born charges and the vibrations at Γ, in a clamped cell at 0 K and at low optical frequency", "program": "The DFT code, with our own scripts for combining those by Veithen, Gonze and Ghosez's formula", "known_error": "In our tests on ten bulk crystals with gaps over 1.5 eV in r²SCAN, a main entry was typically 16% from the measured one and 0.6 to 1.3 times it, but three or four times off against films of AlN and GaN, and other entries were rougher."}, "notes": ["r is in Voigt's notation, with x along a, y along b and z normal to both. Symmetry gives the entries that aren't listed, and all change sign in the inverted crystal.", "Each largest value is over all polarisations of the light and directions of the field. The field's sense, which isn't given, is the one that makes r positive, and its parts' signs follow that.", "A field E changes the refractive index n by −n³rE/2.", "The electrons' and the ions' parts are given for the six largest entries only.", "The remaining notes are on the crystal's structure and ground state.", "A real form can lie above another if it is made at high pressure or temperature. DFT can also misrank two forms, as r²SCAN puts rutile above anatase, and hcp Co above bcc.", "The gap in r²SCAN is typically 20 to 30% too narrow, by our tests."], "values": {"largest_r_pm_per_V": 0.98, "largest_n3r_pm_per_V": 3.68, "largest_n3r_over_the_permittivity_along_the_field_pm_per_V": 0.65, "of_the_largest_r": {"light_polarised": "at θ = 55° from z and φ = 100° from x", "field": "at θ = 64° from z and φ = 79° from x", "electrons_part_pm_per_V": 0.5, "ions_part_pm_per_V": 0.48, "clamped_permittivity_along_the_field": 5.67, "vibrations_that_give_most": [{"frequency_cm-1": 245, "part_pm_per_V": 0.25, "kinetic_energy": "53% on O and 38% on Y"}, {"frequency_cm-1": 246, "part_pm_per_V": 0.24, "kinetic_energy": "68% on O and 28% on Y"}]}, "r_pm_per_V": {"r42": -0.9, "r23": -0.82, "r11": -0.45, "r33": 0.4, "r13": 0.34, "r21": -0.21, "r51": 0.18, "r53": 0.17, "r62": 0.12, "r31": 0.01}, "electrons_parts_pm_per_V": {"r42": -0.47, "r23": -0.47, "r11": -0.24, "r33": 0.18, "r13": 0.08, "r21": 0.03}, "ions_parts_pm_per_V": {"r42": -0.43, "r23": -0.36, "r11": -0.21, "r33": 0.22, "r13": 0.26, "r21": -0.24}, "refractive_indices_for_light_polarised": {"at θ = 16° from z and φ = 0° from x": 1.548, "along b": 1.556, "at θ = 74° from z and φ = 180° from x": 1.572}}, "structure": {"cell": {"a": 14.229, "b": 6.743, "c": 10.078, "beta": 127.59}, "sites": [["Y", "4a", 0, 0.2332, 0], ["P", "4a", 0.152, 0.4114, 0.8349], ["P", "4a", 0.2573, 0.0822, 0.7735], ["P", "4a", 0.3469, 0.3949, 0.6623], ["O", "4a", 0.068, 0.3181, 0.8579], ["O", "4a", 0.1026, 0.4898, 0.1725], ["O", "4a", 0.1363, 0.013, 0.6322], ["O", "4a", 0.2288, 0.4285, 0.4777], ["O", "4a", 0.2505, 0.2529, 0.8774], ["O", "4a", 0.3175, 0.1855, 0.7002], ["O", "4a", 0.3438, 0.0665, 0.3966], ["O", "4a", 0.3603, 0.4527, 0.2798], ["O", "4a", 0.4487, 0.3689, 0.6582]], "relaxed_in": "r²SCAN", "starting_structure": "a calculated one from the Materials Project"}, "ground_state": {"method": "r²SCAN", "program": "dft", "energy_above_hull_meV_per_atom": 12, "magnetic_order": "none"}, "notes_on_the_results": {"notes": ["The electrons' response keeps r²SCAN's own gap, which is about 6.5 eV on its k-mesh, though a mesh can miss the band edges. The cell is clamped, as above its acoustic resonances, so the part that a piezoelectric strain adds is left out.", "The product n³r is largest for about the same light and field as r.", "The ratio of n³r to the clamped permittivity along the field is largest for about the same light and field as r.", "The remaining notes are on the crystal's structure and ground state.", "The crystal lies 12 meV per atom above another structure of this formula, a measured one (COD 1533452) in space group P2_1/m."]}, "run_times": {"this_property": ["r²SCAN DFPT Raman tensors and χ⁽²⁾ with their ground state (26 atoms, 18 k-points, further k-points of its own for the field's response): 68 s on 16 vCPUs (AMD EPYC).", "r²SCAN DFPT Γ-point phonons, permittivity and Born charges with their ground state (26 atoms, 30 k-points, further k-points of its own for the field's response): 83 s on 16 vCPUs (AMD EPYC).", "Together these used 40 vCPU-minutes."]}}